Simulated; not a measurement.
{"material": "amorphous SiO₂/largely crystalline HfO₂ with an oxide layer of 50% Gd and 50% Ta", "family": "dipole layers between amorphous silica and largely crystalline hafnia", "design": {"dopant": "Gd", "codopant": "Ta", "share": 50}, "added_cations_1e14_per_cm2": {"Gd": 3.63, "Ta": 3.63}, "method": "Learned potentials made this structure. NEP89 quenched the two films, and PET-MAD relaxed them, and then, with every mass set to 25 u, melted the middle of the stack at 5000 K, held it at 3200 K for 4.5 ps, cooled it to 1400 K in 9 ps and then to 100 K, and relaxed it. r²SCAN in VASP at 420 eV (PAW, Γ point, dipole correction) then relaxed it for up to 12 steps, towards 0.12 eV/Å. Atoms tagged 0 stayed where the potentials put them, and those tagged 2 moved as one body. A threshold shift is the vacuum step of a blank, which is the same stack with a layer of HfO₂, less this stack's. The learned potential is poor for open 4f shells, so it melted Y in place of Gd, and only the DFT relaxation tells the two apart. There Gd is trivalent, with its 4f electrons held in the core, so their levels are left out of the gap. Our DFT code has no PAW file of Eu, Gd or Yb with 4f in the core, so VASP calculated these cells. The undoped ones are our DFT code's.", "check_against_measurements": "This method missed its check: for six elements, differences between mean shifts were 0.32 V off, where 0.25 was allowed and predicting no change gives 0.44. That supports a large change's direction, and not its size. The other quantities are unchecked. Measured with Gd alone, in other stacks: about −0.35 V from a cap of unknown dose, though +0.11 V without the gate's silicon overlayer (Caraveo-Frescas et al., Applied Physics Letters, 2012).", "limits": "There is no silicon channel, gate metal or fixed charge, and the layer was put at the interface by hand. The potentials have no explicit long-range electrostatics. PET-MAD's energies favour large dipoles more than r²SCAN's do, so it probably exaggerates differences between layers. The slab's free faces can set its gap. The melt's height is fixed by an assumed volume for each oxide, which the added thickness mostly repeats.", "note": "This is one small glass. Its step scatters from glass to glass by 0.6 to 1.2 V, depending on the layer, so only the mean of many is a prediction. A state's shares are of its weight inside VASP's PAW spheres, and another division would give other shares.", "zero_of_the_shifts": "The blank only adds HfO₂ to HfO₂, which should shift nothing, yet its vacuum step lies 0.26 ± 0.05 V from that of the stack with no layer, for an unknown cause. So the zero of these shifts is unsure by about that much, and those from the blank were mostly more negative than the measured ones. This layer's mean shift is negative from the blank and positive from the stack with no layer, so the calculation doesn't show which way it moves a threshold.", "threshold_shift_of_all_cells_V": {"mean": -0.164, "standard_error": 0.07, "cells": 128, "mean_from_the_stack_with_no_layer": 0.1}, "r2SCAN": {"vacuum_step_hafnia_less_silica_eV": -1.951, "slab_gap_eV": 3.231, "highest_filled_state_shares": {"Si": 0.01, "O": 0.96, "Hf": 0.0, "Gd": 0.03, "Ta": 0.0}, "lowest_empty_state_shares": {"Si": 0.0, "O": 0.13, "Hf": 0.06, "Gd": 0.01, "Ta": 0.79}, "threshold_shift_V": 0.019, "largest_force_left_eV_per_angstrom": 0.296, "dopants": {"Gd": {"effective_coordination_number": 4.89, "oxygen_bond_angstrom": 2.257, "share_of_its_oxygens_on_Si": 0.5, "share_of_its_oxygens_on_Hf": 0.3}, "Ta": {"effective_coordination_number": 4.7, "oxygen_bond_angstrom": 1.939, "share_of_its_oxygens_on_Si": 0.21, "share_of_its_oxygens_on_Hf": 0.58}}, "Si_O_Si_bridges": 42, "oxygens_on_one_Si": 12, "O_O_bonds": 0}, "structure_from_the_learned_potentials": {"cell_angstrom": [10.5, 10.5, 29.0], "elements": "Si O O O O Si Si O O O Si O Si O O Si Si O Si Si O O O O O O O Si O O Si O O O O O O O Si O Si Si O O Si O Si O O O O Si O O O O Si O O O Si O O Si O O Si O O Si Si Si O Hf Hf O O O O O O O O Hf O Hf O O O O O Hf O Hf O Hf O O O O O Hf Hf O O Hf Hf O O O O O Hf Hf O O O O Hf Hf O O O O Hf Hf O O O O Hf Hf O O Hf Hf O Hf Hf O O O Hf O Gd O Ta Gd Ta O O O O O O O O O Gd O O O O Gd O O Ta Ta", "tags": "000001011011011100101010101100101100001101100101011011011110000110100100221222121111112221212121122121112212111222111122122112111222222112212211111111111111111111111111", "positions_angstrom": [[2.89, 8.423, 5.613], [7.888, 6.806, 5.962], [8.286, 2.009, 6.94], [9.665, 8.575, 5.465], [4.387, 8.602, 5.038], [8.79, 1.695, 15.295], [6.776, 9.222, 8.495], [4.486, 3.728, 9.858], [6.253, 4.616, 12.164], [8.072, 8.752, 7.631], [9.526, 3.964, 13.539], [10.362, 4.124, 9.663], [1.938, 3.24, 6.68], [7.797, 10.422, 9.308], [8.609, 5.174, 12.998], [9.436, 5.439, 9.649], [1.843, 8.073, 8.155], [3.144, 2.26, 6.201], [9.057, 1.028, 9.588], [1.388, 6.0, 6.155], [5.74, 1.612, 10.399], [4.971, 0.527, 5.448], [8.307, 2.375, 9.959], [1.742, 9.541, 5.256], [8.098, 5.27, 10.523], [8.966, 5.626, 8.15], [10.34, 6.632, 10.282], [7.446, 5.694, 11.944], [0.643, 9.047, 7.613], [0.4, 2.81, 6.376], [0.595, 1.885, 11.694], [2.182, 4.626, 5.918], [4.57, 6.905, 11.247], [7.025, 7.255, 11.959], [7.006, 9.18, 5.203], [5.868, 2.868, 5.892], [1.496, 6.551, 7.687], [10.315, 5.756, 5.858], [2.814, 0.435, 13.292], [6.277, 8.127, 9.544], [8.16, 8.385, 6.037], [5.382, 0.58, 11.694], [6.534, 1.009, 12.698], [10.125, 0.452, 5.986], [8.85, 5.644, 6.526], [1.687, 2.6, 10.714], [0.329, 9.528, 6.076], [2.017, 7.946, 9.755], [4.987, 1.571, 7.952], [10.046, 0.859, 10.962], [3.109, 0.918, 14.86], [9.874, 1.693, 6.957], [1.385, 1.084, 12.842], [3.91, 1.017, 12.243], [2.157, 7.042, 5.178], [5.396, 9.479, 11.468], [5.761, 7.944, 11.089], [2.117, 5.233, 10.321], [7.52, 0.741, 15.252], [5.635, 9.435, 7.368], [4.702, 1.822, 6.359], [6.578, 3.609, 8.254], [3.113, 8.473, 7.23], [1.416, 6.729, 10.696], [8.554, 8.972, 16.616], [1.97, 3.516, 8.265], [1.441, 3.851, 9.712], [10.328, 1.296, 8.442], [8.047, 4.34, 6.062], [5.427, 2.684, 9.106], [7.188, 3.207, 6.784], [5.518, 9.542, 5.755], [3.434, 2.275, 22.134], [10.433, 0.804, 23.527], [1.753, 7.538, 18.603], [6.929, 2.274, 22.139], [5.178, 4.762, 23.904], [5.184, 7.203, 23.955], [5.159, 9.055, 20.395], [5.185, 10.011, 23.9], [1.7, 0.911, 20.142], [3.461, 3.239, 18.679], [8.671, 8.895, 20.142], [3.46, 10.171, 19.828], [1.898, 3.56, 16.596], [10.411, 5.078, 19.902], [10.43, 4.802, 21.947], [10.428, 7.526, 22.142], [10.439, 10.053, 21.943], [0.06, 8.84, 18.147], [1.686, 10.008, 23.898], [6.665, 10.19, 16.62], [3.431, 4.803, 21.949], [3.505, 4.927, 19.83], [10.431, 2.277, 22.141], [6.914, 5.094, 19.761], [10.445, 1.13, 18.261], [3.432, 7.523, 22.144], [8.679, 4.762, 23.903], [4.973, 9.127, 16.098], [6.936, 7.521, 22.136], [1.64, 2.33, 18.677], [8.524, 7.723, 18.448], [3.123, 6.039, 18.092], [1.686, 1.95, 23.951], [3.434, 0.804, 23.526], [5.319, 2.544, 18.196], [8.678, 7.206, 23.962], [5.061, 1.018, 16.791], [1.867, 9.218, 16.169], [8.783, 3.663, 20.263], [3.438, 10.048, 21.944], [6.932, 6.056, 23.531], [8.68, 3.392, 22.429], [5.161, 6.137, 19.713], [10.466, 8.223, 14.753], [6.739, 8.932, 18.33], [10.067, 0.619, 15.27], [6.93, 0.806, 23.53], [8.681, 8.642, 22.427], [8.681, 0.909, 20.098], [1.679, 4.758, 23.903], [8.686, 10.015, 23.895], [1.62, 6.21, 20.09], [8.736, 2.361, 18.6], [1.681, 8.639, 22.427], [1.652, 8.858, 20.227], [8.984, 2.685, 16.533], [5.284, 3.695, 20.275], [5.179, 1.955, 23.957], [5.181, 3.394, 22.429], [5.184, 8.64, 22.428], [1.675, 7.2, 23.957], [6.932, 10.052, 21.946], [10.427, 6.054, 23.532], [6.813, 10.296, 19.878], [1.582, 3.65, 20.294], [1.682, 3.392, 22.427], [3.429, 6.054, 23.534], [8.754, 6.242, 19.929], [8.68, 1.954, 23.956], [6.933, 4.799, 21.948], [10.429, 10.284, 19.82], [7.033, 3.604, 18.381], [7.395, 2.664, 11.798], [7.19, 1.02, 18.107], [3.549, 4.808, 15.706], [2.054, 7.598, 14.195], [10.369, 9.429, 16.076], [4.845, 3.786, 16.567], [2.79, 0.735, 17.9], [10.257, 4.536, 14.832], [3.515, 4.521, 13.892], [10.496, 3.757, 18.295], [5.072, 0.95, 19.596], [8.591, 2.682, 13.967], [1.728, 5.966, 15.814], [7.138, 6.365, 18.005], [5.06, 7.241, 17.705], [1.692, 6.828, 12.251], [10.349, 3.227, 12.357], [4.346, 6.472, 15.7], [0.022, 6.244, 17.858], [4.076, 4.896, 11.662], [3.427, 8.758, 18.299], [2.834, 9.354, 13.401], [0.481, 4.765, 16.55], [3.493, 10.36, 16.369]]}, "structure_after_r2SCAN": {"cell_angstrom": [10.5, 10.5, 29.0], "elements": "Si O O O O Si Si O O O Si O Si O O Si Si O Si Si O O O O O O O Si O O Si O O O O O O O Si O Si Si O O Si O Si O O O O Si O O O O Si O O O Si O O Si O O Si O O Si Si Si O Hf Hf O O O O O O O O Hf O Hf O O O O O Hf O Hf O Hf O O O O O Hf Hf O O Hf Hf O O O O O Hf Hf O O O O Hf Hf O O O O Hf Hf O O O O Hf Hf O O Hf Hf O Hf Hf O O O Hf O Gd O Ta Gd Ta O O O O O O O O O Gd O O O O Gd O O Ta Ta", "tags": "000001011011011100101010101100101100001101100101011011011110000110100100221222121111112221212121122121112212111222111122122112111222222112212211111111111111111111111111", "positions_angstrom": [[2.89, 8.423, 5.613], [7.888, 6.806, 5.962], [8.286, 2.009, 6.94], [9.665, 8.575, 5.465], [4.387, 8.602, 5.038], [8.977, 2.184, 15.343], [6.776, 9.222, 8.495], [4.506, 3.741, 9.871], [6.288, 4.714, 12.21], [8.072, 8.752, 7.631], [9.645, 4.271, 13.441], [10.368, 4.153, 9.642], [1.938, 3.24, 6.68], [7.81, 10.429, 9.307], [8.675, 5.46, 12.972], [9.428, 5.459, 9.648], [1.843, 8.073, 8.155], [3.144, 2.26, 6.201], [9.052, 1.052, 9.579], [1.388, 6.0, 6.155], [5.751, 1.62, 10.407], [4.971, 0.527, 5.448], [8.286, 2.404, 9.914], [1.742, 9.541, 5.256], [8.084, 5.314, 10.527], [8.966, 5.626, 8.15], [10.33, 6.653, 10.286], [7.452, 5.818, 11.937], [0.643, 9.047, 7.613], [0.4, 2.81, 6.376], [0.581, 2.032, 11.68], [2.182, 4.626, 5.918], [4.557, 6.968, 11.31], [7.007, 7.369, 11.957], [7.006, 9.18, 5.203], [5.868, 2.868, 5.892], [1.496, 6.551, 7.687], [10.315, 5.756, 5.858], [2.779, 0.633, 13.307], [6.222, 8.203, 9.581], [8.16, 8.385, 6.037], [5.378, 0.67, 11.739], [6.525, 1.116, 12.753], [10.125, 0.452, 5.986], [8.85, 5.644, 6.526], [1.716, 2.667, 10.704], [0.329, 9.528, 6.076], [2.003, 7.979, 9.758], [4.987, 1.571, 7.952], [10.024, 0.98, 10.999], [3.107, 1.067, 14.881], [9.874, 1.693, 6.957], [1.366, 1.334, 12.897], [3.919, 1.179, 12.284], [2.157, 7.042, 5.178], [5.351, 9.559, 11.548], [5.722, 8.036, 11.126], [2.124, 5.288, 10.289], [7.634, 1.349, 15.427], [5.635, 9.435, 7.368], [4.702, 1.822, 6.359], [6.578, 3.609, 8.254], [3.113, 8.473, 7.23], [1.407, 6.766, 10.696], [8.596, 9.393, 16.565], [1.97, 3.516, 8.265], [1.449, 3.903, 9.693], [10.328, 1.296, 8.442], [8.047, 4.34, 6.062], [5.442, 2.687, 9.112], [7.188, 3.207, 6.784], [5.518, 9.542, 5.755], [3.514, 2.866, 22.09], [10.513, 1.395, 23.484], [1.841, 8.065, 18.486], [7.009, 2.865, 22.095], [5.258, 5.353, 23.86], [5.264, 7.794, 23.911], [5.236, 9.603, 20.366], [5.265, 10.602, 23.857], [1.764, 1.444, 20.165], [3.536, 3.701, 18.713], [8.736, 9.457, 20.126], [3.54, 10.692, 19.801], [1.887, 3.896, 16.669], [10.486, 5.637, 19.851], [10.51, 5.393, 21.903], [10.508, 8.116, 22.098], [10.518, 10.644, 21.899], [0.06, 9.262, 18.157], [1.766, 10.599, 23.854], [6.752, 10.663, 16.642], [3.51, 5.394, 21.905], [3.576, 5.446, 19.779], [10.511, 2.868, 22.097], [6.999, 5.601, 19.715], [10.505, 1.618, 18.265], [3.511, 8.114, 22.101], [8.759, 5.353, 23.859], [5.118, 9.539, 16.079], [7.016, 8.112, 22.092], [1.719, 2.822, 18.707], [8.58, 8.226, 18.446], [3.207, 6.525, 18.035], [1.765, 2.541, 23.907], [3.514, 1.395, 23.482], [5.389, 3.038, 18.187], [8.757, 7.797, 23.918], [5.098, 1.41, 16.854], [1.907, 9.463, 16.323], [8.822, 4.225, 20.252], [3.517, 10.639, 21.9], [7.012, 6.646, 23.487], [8.76, 3.983, 22.386], [5.245, 6.632, 19.636], [10.526, 8.628, 14.696], [6.82, 9.422, 18.328], [10.19, 1.059, 15.35], [7.01, 1.397, 23.486], [8.761, 9.233, 22.383], [8.771, 1.47, 20.12], [1.759, 5.349, 23.859], [8.765, 10.606, 23.851], [1.673, 6.778, 19.994], [8.811, 2.866, 18.661], [1.761, 9.23, 22.383], [1.756, 9.405, 20.136], [9.28, 3.317, 16.486], [5.376, 4.229, 20.234], [5.259, 2.546, 23.913], [5.26, 3.985, 22.385], [5.264, 9.231, 22.384], [1.755, 7.791, 23.913], [7.012, 10.642, 21.902], [10.506, 6.645, 23.489], [6.886, 10.81, 19.858], [1.674, 4.227, 20.272], [1.762, 3.983, 22.383], [3.508, 6.644, 23.49], [8.812, 6.792, 19.931], [8.759, 2.546, 23.912], [7.012, 5.39, 21.904], [10.508, 10.791, 19.798], [7.127, 4.076, 18.351], [7.488, 2.744, 11.823], [7.286, 1.507, 18.124], [3.485, 5.19, 15.737], [2.098, 7.758, 14.152], [10.431, 9.795, 16.047], [4.885, 4.296, 16.624], [2.826, 1.175, 17.937], [10.495, 4.809, 14.662], [3.458, 4.732, 13.968], [10.532, 4.18, 18.384], [5.153, 1.478, 19.596], [8.709, 3.015, 13.954], [1.685, 6.239, 15.858], [7.247, 6.826, 17.96], [5.162, 7.631, 17.55], [1.693, 6.841, 12.251], [10.347, 3.433, 12.238], [4.191, 6.907, 15.529], [0.025, 6.625, 17.813], [4.071, 4.925, 11.684], [3.583, 9.25, 18.243], [2.722, 9.556, 13.318], [0.378, 5.014, 16.536], [3.566, 10.663, 16.472]]}, "run_times": ["melt and quench of 2 cells with the learned potential PET-MAD, 64 runs (168 atoms): 2,312 to 5,656 s each on 4 vCPUs (AMD EPYC, Intel Xeon).", "r²SCAN relaxation in VASP, 128 runs (168 atoms): 1,260 to 5,704 s each on 16 vCPUs (AMD EPYC, Intel Xeon).", "HSE06 single point in VASP, 4 runs (168 atoms): 2,047 to 4,325 s each on 16 vCPUs (AMD EPYC)."]}